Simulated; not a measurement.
{"formula": "CdZn3Se4", "space_group": "P-4m2", "property": "point defect", "of": {"defect": "Mn on Zn's site", "site": ["Zn", "2f", 0.5, 0.5, 0.2616]}, "method": {"name": "HSE06 supercell at one k-point, with the atoms held where r²SCAN+rVV10 left them after a search in PBEsol, and corrected for its size", "program": "VASP 6.6.1, with our DFT code for the band gap and the permittivities, and pydefect 0.10.1 for the correction", "known_error": "Twelve levels of V to Ni in five semiconductors, none an oxide or halide, lay 0.2 eV too near the valence band on average and up to 0.75."}, "notes": ["Charges from +3 to −1 were calculated, in a supercell of 64 atoms whose images lie 11.5 Å apart. There, at one mean-value k-point, away from Γ, VASP relaxed 27 defect structures with PBEsol, and then, with r²SCAN+rVV10, the best at each charge that the defect held. A relaxation stops, often at its first step in the second functional, once it is predicted to gain under 4 meV more in the first or 8 meV in the second, and that gain is counted. One that runs out of steps may have up to 50 meV left. The size correction (after Kumagai and Oba) uses a static permittivity of 9.5 to 9.6 by axis. Of two sites it is on the one that is lowest at a charge of +3, by 0.12 eV in PBEsol. Its other charges were started only there, and on another site its levels may differ.", "Where Mn has a partly filled d or f shell, its levels are less sure, since its structures and spins are r²SCAN's, and a hybrid too can misplace such a shell.", "Only the nearest neighbours are listed, so longer bonds may be left out.", "The remaining notes are on the crystal's structure and ground state.", "The gap in r²SCAN+rVV10 is typically 20 to 30% too narrow, by our tests."], "structure": {"cell": {"a": 4.051, "c": 11.604}, "sites": [["Cd", "1a", 0, 0, 0], ["Zn", "1d", 0, 0, 0.5], ["Zn", "2f", 0.5, 0.5, 0.2616], ["Se", "2g", 0, 0.5, 0.1432], ["Se", "2g", 0, 0.5, 0.6192]], "relaxed_in": "r²SCAN+rVV10", "starting_structure": "a calculated one from the Alexandria database"}, "values": {"host_band_gap_eV": 2.11, "stable_charges": [0], "transition_levels": []}, "ground_state": {"method": "r²SCAN+rVV10", "program": "our DFT code", "energy_above_hull_meV_per_atom": 10, "magnetic_order": "none"}, "notes_on_the_results": {"notes": ["VASP then ran HSE06 on two of the defect's structures and on the perfect cell, with the atoms held. Those are the states that were stable in r²SCAN or might become so, and the hybrid hasn't tested any other charge. The valence-band top is the perfect cell's highest level, moved by r²SCAN's step from its k-point to the true top, and the gap of 2.1 eV is HSE06's by our DFT code.", "The defect is neutral at every Fermi level, with no level found in the gap. No positive state was found to be stable in the gap (though the crossing (+1/0) lies only 0.08 eV inside the valence band). No negative state was found to be stable in the gap.", "Counting from the valence-band top, the study from r²SCAN+rVV10's energies, in the same gap, has no level in the gap.", "At a charge of 0, with five unpaired electrons and 98% of the atoms' spin on one Mn, it has 4 Se at 2.52 Å, where Zn had 4 Se at 2.45 Å."]}, "run_times": {"this_property": ["Our DFT code, r²SCAN single point, 2 runs (8 atoms): 9 s (50 k-points) and 14 s (196 k-points) on 4 vCPUs (AMD EPYC).", "Our DFT code, r²SCAN single point with band energies, 3 runs (8 atoms): from 7 s (50 k-points, bands at 3 k-points) to 16 s (50 k-points, bands at 58 k-points) on 4 vCPUs (AMD EPYC), summing to 33 s.", "Our DFT code, HSE06 single point (8 atoms, 50 k-points): 25 s on 16 vCPUs (AMD EPYC).", "Our DFT code, r²SCAN DFPT Γ-point phonons, permittivity and Born charges with their ground state (8 atoms, 100 k-points, 324-point k-mesh for the density and further k-points of its own for the field's response): 54 s on 16 vCPUs (AMD EPYC).", "pydefect, finite-size charge corrections, 29 runs: 2 to 3 s each on 4 vCPUs, summing to 67 s.", "Its runs, timed or not, include those on the perfect crystal, and the semilocal search for the defect's structures."]}}